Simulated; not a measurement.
{"property": "XPS core-level shifts at a defect", "host": "zinc-blende CdTe", "formula": "CdTe", "space_group": "F-43m", "defect": "Ag on a site of Cd next to a vacancy of Cd", "symbol": "Ag_Cd–v_Cd(-1)", "charge": -1, "series": ["Core-level shifts of Ag in zinc-blende CdTe", "Core-level shifts of the host's atoms around a guest on a site of Cd next to a vacancy of Cd in zinc-blende CdTe"], "method": "Every value is calculated by DFT, and not measured, in the plane-wave PAW program VASP 6.6.1. The cell has 216 sites, on a lattice from r²SCAN in our DFT code, with one mean-value k-point, a cutoff of 320 eV and the PAW files Ag, Cd and Te_GW. The start is the lowest state of this charge in an earlier search of many sites, shapes and spins, in r²SCAN and HSE06. Its relaxation is in the meta-GGA r²SCAN, as a closed shell. That state's bonds, charges and core levels are used to choose at most three atoms, within 5.5 Å of the defect. On that structure, r²SCAN, the screened hybrid HSE06 and the GGA PBEsol give each one's binding energy as the difference of two total energies (ΔSCF), without and with a whole core hole. Its electron leaves the cell, the valence electrons relax, and the atoms and the other core electrons are held. The hole has no spin, and there is no spin–orbit coupling. Such an energy holds a constant of the PAW file, so only its shift is given, from a reference in the same supercell. Our own code aligns each cell with the perfect one by its far atoms' core levels, and takes out the potential of a charged defect's images, as Kumagai and Oba's point charges (Phys. Rev. B 89, 195205) in the crystal's calculated static permittivity. Bader charges are from critic2, with the smooth valence density summed in the whole density's basins, so they can differ from all-electron ones. The warm-ups start from neutral atoms' density, which in a charged cell draws a harmless warning from VASP's mixer (BRMIX).", "definitions": "A positive shift is to a higher binding energy. It's that between two peaks of one sample, with one Fermi level, in the limit of few defects. A defect that moves the Fermi level also moves all the peaks together, which isn't counted. A charged defect's own potential is counted, with no screening by free carriers or by a nearby defect of the other sign. The initial-state part is from the Kohn–Sham core level in the ground state, and the screening part is the rest, which is negative where the electrons screen the hole better than at the reference. The final state is the one that an SCF with a closed shell reached, and there are no satellites, widths or intensities. Few atoms lie beside a dilute defect, so a shift doesn't show that its peak could be seen. A small v is a vacancy.", "lab_check": "This method missed its lab check, whose mark was a mean miss of 25%. On 36 shifts of a host's atom with one or two known bonds changed, r²SCAN's mean miss was 0.63 eV, or 56% of the measured shifts' mean size (59% in HSE06 and 52% in PBEsol). Of the 34 that were measured at 0.3 eV or more, it gave 33 the right sign and 1 almost no shift, but it gave the smaller shift of Si–H in silicon the wrong sign. All are lines of O, C, Si, Ge or As, so no metal's line was checked, and none was measured at a lone defect in a bulk crystal. They are of the same bond at a surface, at an interface or in a film, where its strain, screening and charge differ. Our shift was too large in 13 of the 14 where our defect was charged (mostly O–H), and too small in 15 of the 22 where it was neutral. On 6 shifts between two forms of a guest, mostly in heavily doped or implanted samples, r²SCAN's mean miss was 2.55 eV (89%), with every sign right. Most of that miss is from two shifts in SiO₂ between forms of opposite charge, which it made about 2.5 times too large.", "known_error": "In our tests in r²SCAN, a cell about twice as large moved 35 shifts at 16 charged defects by a mean 0.02 eV (1.5% of their mean size) and at most 0.08, and 12 shifts at 6 neutral ones by a mean 0.04 eV (6%) and at most 0.15, at a deep defect in silicon. A cutoff of 600 eV with harder PAW files for the light elements moved 20 shifts by a mean 0.01 eV (0.7%). Like atoms' core levels in the perfect cells differ by up to 0.04 eV, and mostly by under 0.01, so a shift of under 0.1 eV means little. Searching 61 defects again, with three times the random moves, found a lower state at 7 of their 183 stable charges (4%).", "lines": [{"line": "Ag 3d", "atom": "Ag1", "which": "the defect's own Ag", "neighbours_in_r²SCAN": "3 Te at 2.71 to 2.72 Å", "Bader_charge_in_r²SCAN_e": 0.12, "against": "the line of Ag_Cd(-1) in the same crystal", "shift_eV": {"r²SCAN": 0.34, "HSE06": 0.35, "PBEsol": 0.28}, "agreement_between_methods": "The three methods agree on the sign. They span 0.07 eV, or 22% of their mean size.", "parts_in_r²SCAN_eV": {"initial_state": 0.23, "screening": 0.11}, "alignment_and_images_included_in_r²SCAN_eV": -0.02, "reference_sites_in_r²SCAN": [{"neighbours": "4 Te at 2.79 Å", "Bader_charge_e": 0.14}]}, {"line": "Te 3d", "atom": "Te2", "which": "the Te whose bonds the defect changes most, or one of several such, which is on or near a site of its own, 2.2 Å from the nearest part of the defect", "neighbours_in_r²SCAN": "1 Te at 2.81 Å and 2 Cd at 2.88 Å", "Bader_charge_in_r²SCAN_e": -0.24, "against": "the line of Te in the perfect crystal", "note": "With the hole the lowest empty level lies only 0.18 eV in r²SCAN and 0.15 eV in PBEsol above the highest filled one, at this k-point. So some charge may have fallen towards that hole, or another final state may lie close by, and this shift is less sure.", "shift_eV": {"r²SCAN": 0.25, "HSE06": 0.3, "PBEsol": 0.18}, "agreement_between_methods": "The three methods agree on the sign. They span 0.12 eV, or 49% of their mean size.", "parts_in_r²SCAN_eV": {"initial_state": 0.32, "screening": -0.07}, "alignment_and_images_included_in_r²SCAN_eV": -0.21, "reference_sites_in_r²SCAN": [{"neighbours": "4 Cd at 2.84 Å", "Bader_charge_e": -0.6}]}, {"line": "Cd 3d", "atom": "Cd19", "which": "the Cd whose bonds the defect changes most, or one of several such, which is on or near a site of its own, 5.1 Å from the nearest part of the defect", "neighbours_in_r²SCAN": "3 Te at 2.76 to 2.79 Å", "Bader_charge_in_r²SCAN_e": 0.57, "against": "the line of Cd in the perfect crystal", "shift_eV": {"r²SCAN": 0.31, "HSE06": 0.34, "PBEsol": 0.27}, "agreement_between_methods": "The three methods agree on the sign. They span 0.07 eV, or 23% of their mean size.", "parts_in_r²SCAN_eV": {"initial_state": 0.25, "screening": 0.06}, "alignment_and_images_included_in_r²SCAN_eV": -0.19, "reference_sites_in_r²SCAN": [{"neighbours": "4 Te at 2.84 Å", "Bader_charge_e": 0.6}]}], "structure_in_r²SCAN": {"shape": "One Ag lies 0.57 Å from a 4-fold site of Cd, with 3 Te at 2.71 to 2.72 Å. A 4-fold site of Cd is empty, 5.08 Å from the Ag. Of the host's other atoms, these have drawn together: Te–Te from 4.64 to 2.81 Å. Of the host's other atoms, these have drawn apart: Te–Cd from 2.84 to 4.24 Å.", "largest_force_eV_per_Å": 0.02, "triplet_above_the_closed_shell_at_this_structure_and_k_point_eV": 1.47, "nearest_and_most_shifted_atoms": {"columns": "atom, x, y and z (Å from the defect's middle), Bader charge (e), and initial-state shift (eV; Ag 3d, Cd 3d and Te 3d) from its own site in the perfect crystal, or for one of the defect's own atoms from its reference", "rows": ["Ag1 -1.790 0.186 1.790 +0.12 +0.23", "Te2 0.801 -1.845 -0.803 -0.24 +0.32", "Te3 2.788 -1.894 -2.791 -0.29 +0.32", "Te4 0.295 1.332 -3.281 -0.53 -0.76", "Te5 3.285 1.338 -0.292 -0.53 -0.77", "Te6 -3.092 1.465 -0.214 -0.54 -0.49", "Te7 0.216 1.465 3.090 -0.53 -0.49", "Te8 -3.088 -1.827 3.088 -0.54 -0.37", "Cd9 -1.422 3.055 4.725 +0.59 -0.30", "Cd10 -4.726 3.055 1.423 +0.59 -0.30", "Cd11 -4.733 -0.232 4.733 +0.59 -0.25", "Cd12 1.870 -3.475 1.320 +0.58 -0.22", "Cd13 -1.418 -0.043 -4.982 +0.58 -0.40", "Cd14 -1.321 -3.476 -1.871 +0.58 -0.22", "Cd15 4.983 -0.041 1.420 +0.58 -0.40", "Cd16 1.643 3.089 -4.934 +0.58 -0.35", "Cd17 -1.413 3.037 -1.887 +0.58 -0.49", "Cd18 1.889 3.041 1.416 +0.58 -0.49", "Cd19 5.378 0.235 -5.380 +0.57 +0.25"]}, "references": {"Ag_Cd(-1)": "One Ag lies on a 4-fold site of Cd, with 4 Te at 2.79 Å."}, "primitive_cell_Å": ["3.2787 -3.2787 0.0000", "-3.2787 0.0000 -3.2787", "3.2787 3.2787 0.0000"], "supercell_matrix": [[-3, -6, -3], [-3, 0, 3], [-3, 0, -3]], "nearest_image_Å": 19.7}, "run_times": ["r²SCAN relaxation in VASP, with core levels and a triplet's single point, 2 runs (215 to 216 atoms): 3,486 to 5,031 s each on 16 vCPUs (AMD EPYC).", "r²SCAN relaxation of the perfect cell in VASP, with core levels (216 atoms): 1,719 s on 16 vCPUs (AMD EPYC).", "r²SCAN single point in VASP, and its Bader charges in critic2, 3 runs (215 to 216 atoms): 1,563 to 2,225 s each on 16 vCPUs (AMD EPYC, Intel Xeon).", "r²SCAN single points without a core hole and with each, in VASP, from a semilocal warm-up, 4 runs (215 to 216 atoms): 1,744 to 10,510 s each on 16 vCPUs (AMD EPYC, Intel Xeon).", "HSE06 single point without a core hole, in VASP, from a semilocal warm-up, 3 runs (215 to 216 atoms): 4,945 to 6,353 s each on 16 vCPUs (AMD EPYC, Intel Xeon).", "HSE06 single point with a core hole, in VASP, from a semilocal warm-up, 6 runs (215 to 216 atoms): 4,794 to 8,454 s each on 16 vCPUs (AMD EPYC, Intel Xeon).", "PBEsol single points without a core hole and with each, in VASP, from a semilocal warm-up, 4 runs (215 to 216 atoms): 1,318 to 4,103 s each on 16 vCPUs (AMD EPYC, Intel Xeon).", "PBEsol single point without a core hole, in VASP, from a semilocal warm-up (216 atoms): 646 s on 16 vCPUs (Intel Xeon)."]}